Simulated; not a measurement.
{"formula": "TlNdS2", "space_group": "R-3m", "property": "orbital make-up of the electronic states", "method": {"name": "r²SCAN+rVV10, with Löwdin's projections of the states", "program": "our DFT code", "known_error": "In our tests on 61 crystals, our DFT code and VASP agreed within 0.05 eV on a centre and 1 point on a share nine times in ten, but another choice of orbitals often changes a share by 10 to 60% of itself, and typically moves a centre by 0.1 eV, or by 0.3 for an early metal's d and 0.7 for a metal's p."}, "notes": ["Our DFT code projects the states on free atoms' orbitals, made orthogonal by Löwdin's method, and our own script averages over energy, so counts and shares are approximate.", "A shell's centre is the mean energy of the middle 80% of its filled states, over all its element's atoms, and its marks are the means around their 10% and 90% points. Its count includes its share of the bonds, so a formally empty shell has one too.", "Energies are from the valence-band top, and states are counted down to −17 eV. A shell may have gaps between its marks, so its centre is a mean and needn't be a level. Weight in a distant band can pull a mark far out, and the centre too.", "The shares of the highest filled and the lowest empty state are means over any states that are degenerate with them. Those within 0.3 eV can differ, since a flatter band nearby can outweigh that state.", "The rest of the states lies in shells that aren't named, such as most elements' outer s, or in no orbital, as between the atoms. Most metals' empty p shells aren't projected on, so their neighbours' counts and shares take in part of that weight.", "The d shell of Nd is wide enough to take in part of the neighbours' states, so its weight in the filled states can be too high.", "These states are calculated without spin–orbit coupling, which would split Tl 6p.", "The remaining notes are on the crystal's structure and ground state.", "Nd is calculated as trivalent, with its 4f electrons held in the core, so their moment and levels are left out. Its PAW file is pslibrary's, regenerated with an added f projector that was set by agreement with VASP.", "The gap in r²SCAN+rVV10 is typically 20 to 30% too narrow, by our tests.", "The ground state's values with spin–orbit coupling are our DFT code's without it, plus the changes that VASP finds in r²SCAN, since our DFT code can't add it with our PAW files that hold 4f electrons in the core."], "structure": {"cell": {"a": 4.145, "c": 22.288}, "sites": [["Tl", "3a", 0, 0, 0], ["Nd", "3b", 0, 0, 0.5], ["S", "6c", 0, 0, 0.2358]], "relaxed_in": "r²SCAN+rVV10", "starting_structure": "a calculated one from the Materials Project"}, "values": {"filled_shells": {"Tl 6s": {"electrons_per_atom": 1.9, "centre_eV": -4.46, "lower_mark_eV": -5.9, "upper_mark_eV": -1.2}, "Tl 6p": {"electrons_per_atom": 0.9, "centre_eV": null, "lower_mark_eV": null, "upper_mark_eV": -2.0}, "Nd 5d": {"electrons_per_atom": 1.8, "centre_eV": null, "lower_mark_eV": null, "upper_mark_eV": -1.6}, "S 3p": {"electrons_per_atom": 4.7, "centre_eV": -2.4, "lower_mark_eV": -3.9, "upper_mark_eV": -1.3}}, "shares_within_0.3_eV_of_the_valence_band_top_percent": {"S 3p": 75, "Tl 6s": 21, "Nd 5d": 1, "Tl 6p": 1, "the rest": 2}, "shares_within_0.3_eV_of_the_conduction_band_bottom_percent": {"Nd 5d": 76, "S 3p": 13, "Tl 6p": 2, "the rest": 9}, "shares_of_the_highest_filled_state_percent": {"S 3p": 77, "Tl 6s": 21, "the rest": 2}, "shares_of_the_lowest_empty_state_percent": {"Nd 5d": 77, "S 3p": 12, "the rest": 10}}, "ground_state": {"method": "r²SCAN+rVV10", "program": "our DFT code", "energy_above_hull_meV_per_atom": 0, "magnetic_order_without_4f_moments": "none"}, "notes_on_the_results": {"notes": ["Part of Tl 6p lies far down, among the s bands, which pull its lower mark down to −12.2 eV, and can pull its centre too, which comes out at −4.57 eV, so neither is given as a value.", "Part of Nd 5d lies far down, among the s bands, which pull its lower mark down to −11.4 eV, and can pull its centre too, which comes out at −3.58 eV, so neither is given as a value."]}, "run_times": {"this_property": ["Our DFT code, r²SCAN+rVV10 single point with density of states (4 atoms, 7×7×7 k-mesh, 16×16×16 k-mesh for the density of states): 9 s on 16 vCPUs (AMD EPYC)."]}}